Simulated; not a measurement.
{"formula": "Bi3In3Se8", "space_group": "R-3m", "property": "phonon spectrum", "method": {"name": "harmonic phonons by finite displacements in r²SCAN+rVV10", "program": "The DFT code for the forces and phonopy 4.13 for the interpolation, with our own scripts for the force constants and sums", "known_error": "In our tests on crystals that r²SCAN makes metals without moments, the entropy at 298 K was typically 2% from the measured one and at worst 13% too low (13 crystals), the highest optical frequency at Γ, without any longitudinal shift, typically 4% and at worst 14% (14), and the zone's boundary wasn't tested."}, "notes": ["The force constants are from frozen waves at 4 distinct wavevectors, on a superlattice that is at least 16 Å across. The softest waves were calculated again with more k-points.", "The electrons are smeared by 0.15 eV, which weakens any anomaly that comes from the Fermi surface.", "The sums over the modes are given whether or not the crystal survives to each temperature, and leave out anharmonicity, thermal expansion and the electrons' part.", "The k-points can move a metal's low modes far: in our tests a denser mesh raised one by half in one metal, and made a large imaginary one real in another.", "An instability that the Fermi surface causes between the calculated wavevectors could be missed, as could a weak one to a uniform strain.", "The Debye temperature is that of a Debye spectrum with the same mean frequency, and can lie far from the usual one, which rests on the sound waves.", "Wavevectors q are in the reciprocal axes of the conventional cell.", "The vibrations are calculated without spin–orbit coupling, which can shift them with such heavy atoms."], "caution": "Some of these results are doubtful; see the notes after them.", "values": {"has_imaginary_modes": false, "highest_frequency_cm-1": 189, "optical_frequencies_at_gamma_cm-1": [28, 28, 32, 33, 40, 40, 47, 47, 72, 76, 76, 89, 89, 92, 95, 95, 105, 105, 105, 115, 115, 118, 122, 122, 124, 126, 126, 137, 137, 138, 143, 143, 157, 164, 175, 175, 179, 189, 189], "frequencies_at_zone_boundary_cm-1": {"q = (1/2, 0, 1/2)": [14, 15, 21, 27, 32, 37, 40, 40, 44, 44, 46, 64, 71, 83, 84, 88, 92, 93, 97, 101, 105, 105, 107, 115, 115, 121, 124, 126, 126, 130, 134, 135, 136, 139, 141, 144, 163, 167, 177, 180, 181, 182], "q = (0, 1/2, 1)": [18, 20, 29, 32, 39, 40, 43, 43, 45, 48, 67, 71, 73, 79, 86, 86, 90, 96, 97, 98, 105, 107, 110, 110, 113, 117, 118, 118, 124, 126, 135, 138, 140, 141, 141, 144, 165, 167, 170, 178, 180, 188], "q = (0, 0, 3/2)": [24, 24, 32, 32, 32, 40, 40, 44, 44, 45, 63, 67, 74, 83, 86, 86, 90, 90, 94, 97, 97, 107, 107, 120, 120, 120, 129, 129, 130, 131, 131, 137, 137, 137, 140, 154, 157, 173, 173, 182, 185, 185]}, "dispersion_cm-1": {"(ζ, 0, 0)": {"ζ = 0": [0, 0, 0, 28, 28, 32, 33, 40, 40, 47, 47, 72, 76, 76, 89, 89, 92, 95, 95, 105, 105, 105, 115, 115, 118, 122, 122, 124, 125, 125, 137, 137, 138, 143, 143, 157, 164, 175, 175, 179, 189, 189], "ζ = 3/4*": [19, 23, 27, 27, 35, 40, 42, 46, 46, 48, 59, 65, 70, 81, 84, 89, 89, 93, 97, 99, 101, 108, 112, 117, 119, 120, 121, 123, 128, 130, 133, 133, 137, 138, 144, 147, 160, 172, 175, 182, 182, 184], "ζ = 3/2": [18, 20, 29, 32, 39, 40, 43, 43, 45, 48, 67, 71, 73, 79, 86, 86, 90, 96, 97, 98, 105, 107, 110, 110, 113, 117, 118, 118, 124, 126, 135, 138, 140, 141, 141, 144, 165, 167, 170, 178, 180, 188]}, "(ζ, ζ, 0)": {"ζ = 0": [0, 0, 0, 28, 28, 32, 33, 40, 40, 47, 47, 72, 76, 76, 89, 89, 92, 95, 95, 105, 105, 105, 115, 115, 118, 122, 122, 124, 125, 125, 137, 137, 138, 143, 143, 157, 164, 175, 175, 179, 189, 189], "ζ = 1/3*": [8, 13, 32, 32, 35, 35, 42, 43, 43, 47, 63, 64, 74, 79, 84, 84, 93, 94, 98, 104, 106, 107, 107, 113, 113, 117, 117, 124, 126, 127, 130, 134, 139, 140, 143, 144, 165, 166, 171, 175, 182, 187], "ζ = 1/2": [18, 20, 29, 32, 39, 40, 43, 43, 45, 48, 67, 71, 73, 79, 86, 86, 90, 96, 97, 98, 105, 107, 110, 110, 113, 117, 118, 118, 124, 126, 135, 138, 140, 141, 141, 144, 165, 167, 170, 178, 180, 188]}, "(0, 0, ζ)": {"ζ = 0": [0, 0, 0, 28, 28, 32, 33, 40, 40, 47, 47, 72, 76, 76, 89, 89, 92, 95, 95, 105, 105, 105, 115, 115, 118, 122, 122, 124, 125, 125, 137, 137, 138, 143, 143, 157, 164, 175, 175, 179, 189, 189], "ζ = 3/4*": [17, 17, 30, 30, 33, 37, 44, 44, 46, 46, 46, 61, 78, 78, 83, 90, 90, 96, 96, 96, 108, 108, 111, 117, 121, 121, 124, 127, 128, 128, 132, 132, 140, 141, 141, 156, 161, 174, 174, 180, 187, 187], "ζ = 3/2": [24, 24, 32, 32, 32, 40, 40, 44, 44, 45, 63, 67, 74, 83, 86, 86, 90, 90, 94, 97, 97, 107, 107, 120, 120, 120, 129, 129, 130, 131, 131, 137, 137, 137, 140, 154, 157, 173, 173, 182, 185, 185]}}, "density_of_states": {"bin_width_cm-1": 10, "percent_of_modes": [0, 3, 4, 7, 10, 1, 3, 4, 7, 7, 7, 10, 8, 9, 6, 1, 4, 5, 5]}, "mean_frequency_cm-1": 101, "mean_frequency_by_element_cm-1": {"Bi": 67, "In": 97, "Se": 114}, "debye_temperature_of_the_mean_frequency_K": 193, "widest_gap_cm-1": 0, "zero_point_energy_meV_per_atom": 18.7, "vibrational_free_energy_meV_per_atom": {"50 K": 17, "100 K": 8, "200 K": -24, "298 K": -68, "600 K": -246, "1000 K": -543}, "vibrational_entropy_J_per_K_mol_atoms": {"50 K": 10.4, "100 K": 22.3, "200 K": 37.8, "298 K": 47.4, "600 K": 64.7, "1000 K": 77.4}, "isochoric_heat_capacity_J_per_K_mol_atoms": {"50 K": 13.4, "100 K": 20.5, "200 K": 23.7, "298 K": 24.4, "600 K": 24.8, "1000 K": 24.9}, "isochoric_specific_heat_at_298_K_J_per_g_K": 0.213, "mean_on_site_force_constant_N_per_m": {"Bi": 76, "In": 82, "Se": 69}, "rms_displacement_along_one_axis_at_298_K_Å": null, "rms_displacement_along_one_axis_at_0_K_Å": null, "rms_displacement_by_axis_at_298_K_Å": null}, "structure": {"cell": {"a": 8.531, "c": 19.951}, "sites": [["Bi", "9d", 0.5, 0, 0.5], ["In", "3a", 0, 0, 0], ["In", "6c", 0, 0, 0.3852], ["Se", "6c", 0, 0, 0.2491], ["Se", "18h", 0.1572, 0.8428, 0.0809]], "relaxed_in": "r²SCAN+rVV10", "starting_structure": "a calculated one from the Alexandria database"}, "ground_state": {"method": "r²SCAN+rVV10", "program": "dft", "energy_above_hull_meV_per_atom": 89, "magnetic_order": "none"}, "notes_on_the_results": {"notes": ["No mode is imaginary at the wavevectors that were calculated. Between them the interpolation dips to 8i cm⁻¹ in a few modes, which is probably its own error.", "The zone's boundary is listed only where a wave doubles the cell. The softest mode there has 37% of its kinetic energy on Bi, 34% on Se and 29% on In. Bi moves furthest.", "The spectrum has no gap wider than 6 cm⁻¹.", "The displacements are unsettled and may be far off, and the sums at 50 to 200 K are less sure than the rest, since they rest on the longest waves, which the interpolation makes too soft.", "The dispersion's lines are in the reciprocal axes of the conventional cell, and run from Γ up to the wave that doubles the primitive cell. A point with * is interpolated, which is least sure for the lowest branches, and can make a real mode imaginary. Here the interpolation may well make the lowest modes too soft.", "The remaining notes are on the crystal's structure and ground state.", "Spin–orbit coupling takes the ground state's density of states at the Fermi level from 0.21 to 0.29 per eV per atom."]}, "run_times": {"this_property": ["r²SCAN+rVV10 single point (14 atoms, 128 k-points): 29 s on 4 vCPUs (AMD EPYC).", "r²SCAN+rVV10 single point, 75 runs: from 20 s (14 atoms, 400 k-points) to 10 min (28 atoms, 200 k-points) on 16 vCPUs, summing to 2.8 h.", "phonopy, phonon spectrum and thermal properties from given force constants (14 atoms): 1 s on 4 vCPUs (Intel Xeon).", "phonopy, phonon density of states from given force constants (14 atoms): 1 s on 4 vCPUs (Intel Xeon).", "phonopy, phonon dispersion from given force constants (14 atoms): 2 s on 4 vCPUs (Intel Xeon).", "Together these used 45 vCPU-hours."]}}